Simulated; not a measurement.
{"formula": "PdPb2", "space_group": "I4/mcm", "property": "relaxed structure and ground state", "method": {"name": "B3LYP", "program": "dft", "in_general": "The crystal is relaxed with density functional theory in a plane-wave PAW code, using B3LYP, a hybrid functional that was fitted to molecules, with a fifth of exact exchange, with spin. DFT starts from a learned potential's guess (PET-MAD or PET-OMat) where that lies near the starting structure, and from the starting structure too where the guess goes far. A few collinear magnetic orders are tried wherever a moment survives, and the relaxation keeps the starting symmetry unless such an order lowers it. All this is at 0 K, for perfectly ordered crystals, without zero-point energy, spin–orbit coupling, a Hubbard U or long-range dispersion forces. Here r²SCAN relaxes each crystal first and searches its magnetic orders. B3LYP then relaxes it again on a coarser k-mesh, and its energy is corrected to the usual mesh by the change that r²SCAN shows between the two. In HSE06, where we tested it, that leaves an error of about 2 meV per atom in an insulator, and up to 20 in a metal. Where both functionals give a crystal no moments and a gap of over 0.15 eV, and r²SCAN shows that the coarser mesh displaces its structure, that is corrected in the same way."}, "notes": ["B3LYP began from r²SCAN's result, and ran on a coarser k-mesh. Its energy is corrected to the usual mesh by the change that r²SCAN shows between the two, which in a metal leaves it uncertain by 5 to 20 meV per atom."], "values": {"volume_Å3_per_atom": 25.27, "density_g_per_cm3": 11.41, "formation_energy_eV_per_atom": -0.268, "band_gap_eV": 0.0, "magnetic_order": "none"}, "structure": {"cell": {"a": 7.025, "c": 6.144}, "sites": [["Pd", "4a", 0, 0, 0.25], ["Pb", "8h", 0.1631, 0.6631, 0]], "relaxed_in": "B3LYP", "starting_structure": "a measured one from the Crystallography Open Database", "before_relaxation": {"space_group": "I4/mcm", "cell": {"a": 6.865, "c": 5.844}, "sites": [["Pd", "4a", 0, 0, 0.25], ["Pb", "8h", 0.1636, 0.6636, 0]]}}, "measured": ["Measured at an unlisted temperature: a = 6.865 Å and c = 5.844 Å (Havinga et al., Journal of the Less-Common Metals 27, 169, 1972; COD 1524520). The relaxed volume is 10.1% larger. In the measured cell, the relaxed fractional coordinates put every atom within 0.01 Å of its measured place."], "notes_on_the_results": {"notes": ["Relaxed PdPb₂: space group I4/mcm, 6 atoms in the primitive cell, 25.27 Å³ per atom, 11.41 g/cm³", "Neighbours: Pd has 8 Pb at 3.05 Å and 2 Pd at 3.07 Å. Pb has 4 Pd at 3.05 Å and 7 Pb (1 at 3.24, 2 at 3.52 and 4 at 3.72 Å).", "Formation energy: −0.268 eV per atom, from fcc Pd (space group Fm-3m, ferromagnetic in the lowest state that our search found in B3LYP, unlike the real metal) and fcc Pb (space group Fm-3m).", "Magnetism: no moments. No lower state with moments came from a search in r²SCAN, or from a start with high spins in B3LYP.", "r²SCAN had relaxed the crystal to 23.63 Å³ per atom.", "Band gap (B3LYP): none, so it is a metal."]}, "run_times": {"this_calculation": ["r²SCAN single point, 12 runs: from 7 s (6 atoms, 6×6×6 k-mesh, light settings) to 18 s (6 atoms, 576 k-points) on 4 vCPUs, summing to 2.4 min.", "r²SCAN single point (12 atoms, 108 k-points, spin-polarised, light settings): 13 s on 16 vCPUs (AMD EPYC).", "r²SCAN relaxation (6 atoms, 256 k-points, 4 steps): 11 s on 4 vCPUs (AMD EPYC).", "B3LYP single point, 3 runs (6 atoms, 5×5×5 k-mesh): from 32 s to 3.1 min (spin-polarised) on 16 vCPUs (AMD EPYC), summing to 6.5 min.", "B3LYP relaxation (6 atoms, 5×5×5 k-mesh, 5 steps): 2.5 min on 16 vCPUs (Intel Xeon).", "Together these used 2.6 vCPU-hours."]}}